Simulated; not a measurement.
{"formula": "TaFe4Cu", "space_group": "F-43m", "property": "plasma frequency and Fermi velocity", "method": {"name": "r²SCAN", "program": "The DFT code and BoltzTraP2 26.3.1", "known_error": "In our tests on 28 metals, its plasma frequencies missed the measured ones by 13% in the median and were mostly too high, most of all in the magnets Fe and FeSn, at 1.7 and 2.6 times the measured."}, "notes": ["BoltzTraP2 interpolated the bands from 104 irreducible k-points. The sums over the Fermi surface are at 300 K, without spin–orbit coupling. The plasma frequency is Drude's, unscreened. All electrons are taken to have one mean free path λ, which isn't calculated. Correlations that make electrons heavier are left out.", "These are the figures of the magnetic order that is given, and can change much with that order.", "The remaining notes are on the crystal's structure and ground state.", "r²SCAN puts the magnetic metals Cr, Fe and Co too low in energy beside many of their compounds, so one that has been made can seem unstable, most of all where that element is among its competing phases.", "The magnetic orders were compared without spin–orbit coupling, which is strong on Ta, and can change which is lowest.", "r²SCAN can give a metal moments that are too large, or that the real one lacks, and can choose the wrong order."], "structure": {"cell": {"a": 6.699}, "sites": [["Ta", "4a", 0, 0, 0], ["Fe", "16e", 0.6248, 0.6248, 0.6248], ["Cu", "4c", 0.25, 0.25, 0.25]], "relaxed_in": "r²SCAN", "starting_structure": "a calculated one from the Alexandria database"}, "values": {"plasma_frequency_eV": 3.55, "rms_fermi_velocity_1e5_m_per_s": 2.24, "resistivity_times_mean_free_path_1e-16_ohm_m2": 10.9, "spin_polarisation_of_current_percent": 34}, "ground_state": {"method": "r²SCAN", "program": "dft", "energy_above_hull_meV_per_atom": 128, "magnetic_order": "ferrimagnetic"}, "notes_on_the_results": {"notes": ["The mean plasma frequency is 2.91 eV for the majority spin and 2.05 eV for the minority spin, which add in squares. In these sums the two spins have 0.24 and 0.97 states per eV and atom, with root-mean-square velocities of 4.09 and 1.44 × 10⁵ m/s. With one relaxation time, the current's spin polarisation is 34%, in favour of the majority spin."]}, "run_times": {"this_property": ["r²SCAN single point with band energies, 2 runs (6 atoms, 11×11×11 k-mesh, spin-polarised): 28 s (bands at 45 k-points) and 32 s (bands at 104 k-points) on 4 vCPUs (AMD EPYC).", "r²SCAN single point with band energies (6 atoms, 11×11×11 k-mesh, bands at 320 k-points, spin-polarised): 20 s on 16 vCPUs (AMD EPYC).", "BoltzTraP2, band interpolation and Boltzmann transport, 2 runs (6 atoms): 10 s (14 bands, 45 irreducible k-points) and 10 s (15 bands, 104 irreducible k-points) on 4 vCPUs (Intel Xeon).", "Together these used 11 vCPU-minutes."]}}